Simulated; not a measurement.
{"formula": "CsAgCaCl4", "space_group": "P2_1/m", "property": "spin–orbit splittings at the band edges", "method": {"name": "r²SCAN with spin–orbit coupling", "program": "dft", "known_error": "In our tests on 11 semiconductors with no atom heavier than tellurium, r²SCAN's split-off energies were typically 5% under the measured ones (in Carrier and Wei, arXiv:cond-mat/0403409), while its gaps are usually too narrow, and its spin splittings have had only one test against measurement (Sakano et al., arXiv:1205.3005)."}, "notes": ["The bands, and so the gap, were made self-consistent with spin–orbit coupling, with no atom moved.", "The crystal has an inversion, which with time reversal keeps every level twofold, so no band's spins are split.", "Coordinates of k are in the reciprocal axes of the conventional cell.", "The remaining notes are on the crystal's structure and ground state.", "r²SCAN+rVV10 puts Cu's and Ag's filled d levels too high, so such a compound's gap is typically 1 to 2 eV too narrow, and can close."], "structure": {"cell": {"a": 6.822, "b": 6.967, "c": 8.64, "beta": 96.64}, "sites": [["Cs", "2e", 0.2031, 0.25, 0.0513], ["Ag", "2e", 0.3612, 0.25, 0.6704], ["Ca", "2e", 0.8243, 0.25, 0.5474], ["Cl", "2e", 0.4571, 0.25, 0.3977], ["Cl", "2e", 0.6842, 0.25, 0.8441], ["Cl", "4f", 0.0881, 0.508, 0.6958]], "relaxed_in": "r²SCAN+rVV10", "starting_structure": "a calculated one from the Alexandria database"}, "values": {"r²SCAN_gap_without_the_coupling_eV": 4.06, "r²SCAN_gap_with_the_coupling_eV": 4.03, "valence_top_at": "zone-boundary point k = (0.5, 0, −0.5)", "conduction_bottom_at": "Γ", "valence_spin_splitting_meV": 0, "valence_spin_splitting_coefficient_α_eV_Å": 0, "conduction_spin_splitting_meV": 0, "conduction_spin_splitting_coefficient_α_eV_Å": 0}, "ground_state": {"method": "r²SCAN+rVV10", "program": "dft", "energy_above_hull_meV_per_atom": 77, "magnetic_order": "none"}, "notes_on_the_results": {"notes": ["Without the coupling, neither edge is a threefold level that lies clear of the other bands, so no split-off energy is given."]}, "run_times": {"this_property": ["r²SCAN single point (14 atoms, 24 k-points): 12 s on 4 vCPUs (Intel Xeon).", "r²SCAN single point (14 atoms, 112 k-points): 11 s on 16 vCPUs (Intel Xeon).", "r²SCAN single point with band energies (14 atoms, 24 k-points, bands at 76 k-points): 10 s on 16 vCPUs (Intel Xeon).", "r²SCAN single point with band energies (14 atoms, 24 k-points, bands at 21 k-points): 27 s on 4 vCPUs (Intel Xeon).", "r²SCAN+SOC single point with band energies (14 atoms, 24 k-points, with a search for the band edges over many further k-points): 30 s on 16 vCPUs (Intel Xeon).", "Together these used 16 vCPU-minutes."]}}